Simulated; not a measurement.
{"formula": "BaSrZn2F8", "space_group": "I-4", "property": "effective masses", "method": {"name": "r²SCAN without spin–orbit coupling or phonons, as the bare bands' conductivity masses, averaged over each edge's carriers at 300 K", "program": "The DFT code and BoltzTraP2 26.3.1", "known_error": "We have no test on bands as narrow as its holes', whose masses depend strongly on the functional, and whose real carriers often hop as small polarons, while in our tests the electrons' masses of 12 semiconductors were 8% off HSE06's."}, "notes": ["A carrier's mass is the harmonic mean over directions.", "The distance to the next band is the least at one k-point, among the states within 0.1 eV of the edge.", "A density-of-states mass gives the effective density of states at 300 K, and can lie under the conductivity mass where a band isn't parabolic.", "The remaining notes are on the crystal's structure and ground state.", "The gap of a halide in r²SCAN is typically 25 to 35% too narrow, by our tests."], "structure": {"cell": {"a": 5.549, "c": 12.07}, "sites": [["Ba", "2a", 0, 0, 0], ["Sr", "2c", 0, 0.5, 0.25], ["Zn", "2b", 0, 0, 0.5], ["Zn", "2d", 0, 0.5, 0.75], ["F", "8g", 0.1422, 0.2528, 0.4136], ["F", "8g", 0.1651, 0.751, 0.828]], "relaxed_in": "r²SCAN", "starting_structure": "a calculated one from the Alexandria database"}, "values": {"electron_mass_mₑ": 0.57, "electron_masses_by_direction_mₑ": {"in the ab plane": 0.57, "along c": 0.58}, "electron_density_of_states_mass_mₑ": 0.56, "effective_density_of_conduction_states_at_300_K_per_cm3": 1.1e+19, "conduction_bottom_at": "Γ", "distance_to_the_next_conduction_band_eV": 2.69, "hole_mass_mₑ": 5.9, "hole_masses_by_direction_mₑ": {"in the ab plane": 7.7, "along c": 4.0}, "hole_density_of_states_mass_mₑ": 4.6, "effective_density_of_valence_states_at_300_K_per_cm3": 2.5e+20, "valence_top_at": "Γ", "distance_to_the_next_valence_band_eV": 0.26}, "ground_state": {"method": "r²SCAN", "program": "dft", "energy_above_hull_meV_per_atom": 45, "magnetic_order": "none"}, "run_times": {"this_property": ["r²SCAN single point with band energies, 3 runs (12 atoms, 4×4×4 k-mesh): from 19 s (bands at 49 k-points) to 28 s (bands at 87 k-points) on 4 vCPUs (AMD EPYC), summing to 70 s.", "r²SCAN single point with band energies, 2 runs (12 atoms, 4×4×4 k-mesh, bands at 320 k-points): 12 to 15 s each on 16 vCPUs (AMD EPYC).", "BoltzTraP2, band interpolation and Boltzmann transport (12 atoms, 5 bands, 185 irreducible k-points): 7 s on 4 vCPUs (Intel Xeon).", "Together these used 12 vCPU-minutes."]}}